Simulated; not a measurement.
{"material": "amorphous SiO₂/largely crystalline HfO₂ with an oxide layer of 75% Sn and 25% Y", "family": "dipole layers between amorphous silica and largely crystalline hafnia", "design": {"dopant": "Sn", "codopant": "Y", "share": 25}, "added_cations_1e14_per_cm2": {"Sn": 5.44, "Y": 1.81}, "method": "Learned potentials made this structure. NEP89 quenched the two films, and PET-MAD relaxed them, and then, with every mass set to 25 u, melted the middle of the stack at 5000 K, held it at 3200 K for 4.5 ps, cooled it to 1400 K in 9 ps and then to 100 K, and relaxed it. r²SCAN at 500 eV (PAW, Γ point, dipole correction) then relaxed it for up to 12 steps, towards 0.12 eV/Å. Atoms tagged 0 stayed where the potentials put them, and those tagged 2 moved as one body. The undoped stacks' and crystalline oxides' values were calculated beforehand in the DFT code, with the same PAW files. A threshold shift is the vacuum step of a blank, which is the same stack with a layer of HfO₂, less this stack's.", "check_against_measurements": "This method missed its check: for six elements, differences between mean shifts were 0.32 V off, where 0.25 was allowed and predicting no change gives 0.44. That supports a large change's direction, and not its size. The other quantities are unchecked. No measured shift was compared for Sn. Measured with Y alone, in other stacks: −0.14 V for 0.1 nm of its oxide, and −0.22 V for 0.7 nm (Zheng et al., IEEE Transactions on Electron Devices, 2022).", "limits": "There is no silicon channel, gate metal or fixed charge, and the layer was put at the interface by hand. The potentials have no explicit long-range electrostatics. PET-MAD's energies favour large dipoles more than r²SCAN's do, so it probably exaggerates differences between layers. The slab's free faces can set its gap. The melt's height is fixed by an assumed volume for each oxide, which the added thickness mostly repeats.", "note": "This is one small glass. Its step scatters from glass to glass by 0.6 to 1.2 V, depending on the layer, so only the mean of many is a prediction. A state's shares are as the DFT code divides it among the atoms, and another division would give other shares.", "zero_of_the_shifts": "The blank only adds HfO₂ to HfO₂, which should shift nothing, yet its vacuum step lies 0.26 ± 0.05 V from that of the stack with no layer, for an unknown cause. So the zero of these shifts is unsure by about that much, and those from the blank were mostly more negative than the measured ones. This layer's mean shift is negative from the blank and positive from the stack with no layer, so the calculation doesn't show which way it moves a threshold.", "threshold_shift_of_all_cells_V": {"mean": -0.056, "standard_error": 0.067, "cells": 123, "mean_from_the_stack_with_no_layer": 0.187}, "r2SCAN": {"vacuum_step_hafnia_less_silica_eV": -1.579, "slab_gap_eV": 3.325, "highest_filled_state_shares": {"Si": 0.0, "O": 0.95, "Hf": 0.04, "Sn": 0.01, "Y": 0.0}, "lowest_empty_state_shares": {"Si": 0.01, "O": 0.59, "Hf": 0.1, "Sn": 0.28, "Y": 0.01}, "threshold_shift_V": -0.338, "largest_force_left_eV_per_angstrom": 0.112, "dopants": {"Sn": {"effective_coordination_number": 4.89, "oxygen_bond_angstrom": 2.013, "share_of_its_oxygens_on_Si": 0.47, "share_of_its_oxygens_on_Hf": 0.6}, "Y": {"effective_coordination_number": 5.95, "oxygen_bond_angstrom": 2.289, "share_of_its_oxygens_on_Si": 0.15, "share_of_its_oxygens_on_Hf": 0.85}}, "Si_O_Si_bridges": 41, "oxygens_on_one_Si": 14, "O_O_bonds": 0}, "structure_from_the_learned_potentials": {"cell_angstrom": [10.5, 10.5, 29.0], "elements": "Si Si O O Si O Si O O O O O Si O O O Si O O O O Si O O Si O O O O O Si O O O O O O Si O O Si O O O Si O O O O O O Si O Si O O O Si O Si Si O Si Si Si Si Si O Si O Si O O O O Hf O Hf O O Hf O O Hf Hf Hf O Hf Hf O Hf O O O O O O O O Hf Hf O O O Hf Hf O Hf O O O O O Hf O O Hf Hf O O O Hf O O O O O Hf O O O Hf Hf O O O O Hf Hf Hf O O O O O O Sn Sn Sn O Sn O O O Y Y Sn O O O Sn O O O O O O", "tags": "11101100101010010100111100111001100011101110011100100000011110100000011022212222111112112111122221212221221222112112221111211121112221221121212111111111111111111111111", "positions_angstrom": [[8.853, 5.708, 12.48], [0.908, 5.121, 10.858], [9.478, 7.805, 9.816], [8.092, 8.083, 7.62], [0.197, 2.778, 8.95], [1.495, 4.219, 12.077], [3.524, 4.917, 7.646], [3.116, 3.634, 6.701], [10.422, 9.435, 14.586], [4.098, 6.416, 5.154], [4.067, 3.087, 11.212], [0.769, 2.7, 5.725], [0.878, 9.664, 13.268], [2.774, 8.664, 6.124], [2.64, 6.227, 7.287], [7.646, 1.511, 9.564], [5.498, 5.743, 5.786], [0.354, 4.215, 9.667], [1.29, 6.825, 5.198], [4.812, 10.078, 5.718], [4.393, 8.818, 10.333], [4.347, 4.568, 10.603], [1.777, 6.383, 10.387], [3.365, 0.668, 10.553], [6.309, 0.128, 5.912], [5.06, 5.32, 7.293], [8.866, 6.88, 13.586], [4.962, 0.206, 14.181], [3.425, 4.661, 9.248], [6.863, 2.955, 7.355], [2.055, 2.389, 6.681], [5.134, 1.956, 9.077], [9.057, 7.641, 16.209], [10.346, 6.828, 7.539], [1.585, 2.335, 8.239], [8.13, 5.674, 8.633], [0.174, 10.119, 11.839], [7.232, 0.67, 10.902], [5.841, 1.227, 11.5], [6.619, 6.899, 5.73], [10.039, 1.144, 11.624], [10.347, 1.712, 10.135], [6.33, 7.224, 9.885], [3.594, 10.123, 8.153], [2.75, 7.057, 5.893], [7.677, 5.688, 11.408], [5.867, 4.662, 10.002], [6.977, 9.617, 10.57], [6.418, 1.572, 5.153], [9.166, 7.465, 5.298], [8.462, 0.933, 11.889], [3.431, 10.082, 6.547], [10.021, 4.987, 5.788], [7.791, 7.989, 6.013], [2.642, 0.963, 6.183], [6.151, 4.342, 5.179], [6.517, 0.387, 7.497], [3.455, 10.309, 14.658], [10.188, 5.962, 11.567], [3.267, 9.785, 9.696], [4.584, 1.71, 10.592], [9.66, 3.036, 7.708], [7.032, 5.777, 9.929], [9.029, 7.041, 8.46], [10.364, 6.546, 5.928], [6.956, 3.012, 5.722], [6.589, 1.735, 8.383], [8.534, 3.008, 5.326], [9.867, 3.431, 6.133], [1.781, 9.212, 9.776], [5.881, 8.444, 10.848], [7.341, 9.453, 5.46], [6.014, 7.394, 23.841], [8.407, 9.143, 21.834], [3.207, 0.393, 23.788], [8.264, 3.136, 16.537], [5.686, 2.144, 22.03], [9.824, 0.39, 22.319], [6.014, 0.394, 23.841], [3.157, 9.144, 21.831], [0.783, 7.557, 18.219], [6.449, 3.495, 15.732], [7.049, 4.303, 19.799], [3.739, 2.281, 19.408], [7.764, 2.412, 19.885], [7.158, 9.143, 23.418], [1.851, 1.812, 18.744], [6.111, 0.243, 17.919], [4.572, 7.393, 22.314], [5.965, 7.464, 15.656], [3.546, 8.968, 19.586], [8.8, 2.474, 18.28], [4.605, 9.317, 17.875], [5.686, 5.643, 22.029], [3.156, 2.144, 21.832], [0.765, 0.39, 23.844], [3.156, 5.646, 21.832], [5.645, 2.12, 18.556], [8.455, 3.894, 23.793], [8.943, 5.495, 19.505], [1.91, 5.64, 23.419], [6.014, 3.894, 23.843], [0.435, 9.142, 22.031], [0.061, 5.77, 18.403], [7.159, 5.642, 23.419], [1.91, 2.141, 23.419], [7.678, 9.581, 14.704], [7.159, 2.142, 23.419], [0.764, 3.891, 23.847], [3.205, 3.893, 23.787], [2.753, 7.314, 18.509], [4.746, 7.425, 20.237], [8.406, 2.144, 21.835], [7.339, 6.965, 17.013], [3.882, 5.42, 15.252], [3.206, 7.394, 23.79], [9.822, 7.391, 22.319], [4.573, 3.894, 22.315], [4.212, 0.4, 20.08], [9.491, 3.763, 20.295], [4.39, 4.042, 20.153], [5.562, 5.656, 19.69], [0.434, 5.641, 22.032], [5.294, 5.794, 17.683], [9.806, 9.159, 18.174], [9.67, 7.442, 20.171], [0.434, 2.142, 22.034], [8.874, 9.873, 16.212], [8.127, 5.088, 17.344], [1.616, 9.386, 19.234], [0.766, 7.391, 23.844], [1.911, 9.14, 23.418], [9.822, 3.891, 22.32], [7.13, 0.246, 19.631], [8.456, 7.394, 23.794], [8.456, 0.392, 23.792], [10.038, 3.17, 15.597], [8.373, 9.021, 19.632], [4.574, 0.395, 22.316], [2.851, 4.998, 13.552], [5.685, 9.144, 22.028], [9.588, 0.33, 20.184], [8.406, 5.645, 21.834], [5.862, 8.095, 12.43], [3.729, 8.677, 14.804], [7.394, 9.035, 17.654], [4.846, 4.182, 16.509], [0.678, 7.979, 10.781], [5.912, 8.924, 14.198], [8.973, 4.251, 13.157], [0.435, 0.409, 18.755], [10.495, 0.715, 16.829], [1.084, 8.08, 12.818], [0.173, 1.871, 12.889], [3.744, 7.412, 16.528], [1.671, 2.209, 16.396], [0.238, 3.63, 13.759], [1.321, 7.555, 16.273], [2.241, 10.45, 13.549], [7.545, 0.963, 16.635], [10.468, 7.308, 14.733], [7.322, 6.962, 19.165], [2.996, 0.61, 15.965], [3.988, 5.444, 11.932], [3.437, 3.245, 17.467], [2.191, 3.314, 14.458], [1.01, 5.649, 14.218]]}, "structure_after_r2SCAN": {"cell_angstrom": [10.5, 10.5, 29.0], "elements": "Si Si O O Si O Si O O O O O Si O O O Si O O O O Si O O Si O O O O O Si O O O O O O Si O O Si O O O Si O O O O O O Si O Si O O O Si O Si Si O Si Si Si Si Si O Si O Si O O O O Hf O Hf O O Hf O O Hf Hf Hf O Hf Hf O Hf O O O O O O O O Hf Hf O O O Hf Hf O Hf O O O O O Hf O O Hf Hf O O O Hf O O O O O Hf O O O Hf Hf O O O O Hf Hf Hf O O O O O O Sn Sn Sn O Sn O O O Y Y Sn O O O Sn O O O O O O", "tags": "11101100101010010100111100111001100011101110011100100000011110100000011022212222111112112111122221212221221222112112221111211121112221221121212111111111111111111111111", "positions_angstrom": [[9.011, 5.637, 12.379], [1.034, 5.099, 10.712], [9.492, 7.81, 9.808], [8.092, 8.083, 7.62], [0.191, 2.749, 8.93], [1.671, 4.155, 11.866], [3.524, 4.917, 7.646], [3.116, 3.634, 6.701], [10.705, 9.367, 14.446], [4.098, 6.416, 5.154], [4.192, 3.078, 11.273], [0.769, 2.7, 5.725], [1.119, 9.605, 13.117], [2.774, 8.664, 6.124], [2.64, 6.227, 7.287], [7.67, 1.521, 9.547], [5.498, 5.743, 5.786], [0.33, 4.196, 9.612], [1.29, 6.825, 5.198], [4.812, 10.078, 5.718], [4.416, 8.821, 10.318], [4.454, 4.518, 10.537], [1.858, 6.366, 10.188], [3.377, 0.67, 10.556], [6.309, 0.128, 5.912], [5.06, 5.32, 7.293], [9.099, 6.741, 13.548], [5.221, 0.178, 14.098], [3.474, 4.572, 9.232], [6.863, 2.955, 7.355], [2.055, 2.389, 6.681], [5.146, 1.95, 9.098], [9.437, 7.547, 16.048], [10.346, 6.828, 7.539], [1.585, 2.335, 8.239], [8.13, 5.674, 8.633], [0.289, 10.007, 11.738], [7.278, 0.596, 10.83], [5.893, 1.129, 11.474], [6.619, 6.899, 5.73], [10.096, 1.01, 11.548], [10.359, 1.657, 10.09], [6.292, 7.146, 9.823], [3.594, 10.123, 8.153], [2.75, 7.057, 5.893], [7.775, 5.706, 11.376], [5.977, 4.562, 9.969], [7.004, 9.575, 10.392], [6.418, 1.572, 5.153], [9.166, 7.465, 5.298], [8.527, 0.761, 11.818], [3.431, 10.082, 6.547], [10.021, 4.987, 5.788], [7.791, 7.989, 6.013], [2.642, 0.963, 6.183], [6.151, 4.342, 5.179], [6.517, 0.387, 7.497], [3.699, 10.24, 14.501], [10.345, 5.956, 11.476], [3.29, 9.789, 9.688], [4.627, 1.675, 10.616], [9.66, 3.036, 7.708], [7.071, 5.743, 9.919], [9.029, 7.041, 8.46], [10.364, 6.546, 5.928], [6.956, 3.012, 5.722], [6.589, 1.735, 8.383], [8.534, 3.008, 5.326], [9.867, 3.431, 6.133], [1.816, 9.193, 9.724], [5.918, 8.414, 10.746], [7.341, 9.453, 5.46], [6.418, 7.323, 23.51], [8.811, 9.072, 21.503], [3.611, 0.322, 23.458], [8.585, 3.055, 16.245], [6.089, 2.073, 21.699], [10.228, 0.319, 21.988], [6.418, 0.323, 23.511], [3.561, 9.074, 21.501], [1.121, 7.481, 17.964], [6.795, 3.464, 15.405], [7.441, 4.196, 19.493], [4.069, 2.217, 19.114], [8.155, 2.319, 19.588], [7.562, 9.072, 23.088], [2.164, 1.773, 18.51], [6.436, 0.167, 17.63], [4.976, 7.323, 21.984], [6.261, 7.376, 15.432], [3.911, 8.891, 19.27], [9.151, 2.412, 17.973], [4.962, 9.211, 17.568], [6.089, 5.572, 21.698], [3.56, 2.074, 21.501], [1.169, 0.319, 23.514], [3.56, 5.576, 21.502], [5.945, 2.067, 18.151], [8.859, 3.823, 23.462], [9.34, 5.387, 19.158], [2.314, 5.57, 23.089], [6.418, 3.824, 23.512], [0.839, 9.071, 21.701], [0.456, 5.664, 18.068], [7.563, 5.572, 23.089], [2.314, 2.07, 23.089], [7.968, 9.462, 14.472], [7.563, 2.071, 23.089], [1.168, 3.82, 23.517], [3.609, 3.822, 23.457], [3.081, 7.218, 18.267], [5.137, 7.356, 19.912], [8.81, 2.074, 21.504], [7.679, 6.88, 16.735], [4.184, 5.259, 15.042], [3.61, 7.323, 23.46], [10.226, 7.32, 21.989], [4.977, 3.823, 21.984], [4.612, 0.332, 19.74], [9.91, 3.683, 19.966], [4.792, 3.954, 19.841], [5.966, 5.574, 19.407], [0.838, 5.57, 21.702], [5.654, 5.668, 17.409], [10.161, 9.13, 17.884], [10.08, 7.375, 19.817], [0.838, 2.071, 21.704], [9.196, 9.817, 15.954], [8.478, 5.001, 17.073], [1.999, 9.354, 18.893], [1.17, 7.32, 23.514], [2.315, 9.069, 23.088], [10.226, 3.82, 21.99], [7.499, 0.205, 19.317], [8.859, 7.323, 23.463], [8.86, 0.321, 23.461], [10.364, 3.152, 15.37], [8.731, 8.948, 19.323], [4.978, 0.324, 21.986], [3.108, 4.849, 13.384], [6.088, 9.073, 21.698], [9.956, 0.278, 19.88], [8.81, 5.574, 21.504], [6.008, 8.063, 12.313], [4.008, 8.616, 14.62], [7.726, 8.954, 17.39], [5.208, 4.036, 16.279], [0.74, 7.917, 10.683], [6.158, 8.888, 14.058], [9.186, 4.136, 12.939], [0.79, 0.352, 18.443], [10.785, 0.701, 16.549], [1.304, 8.005, 12.692], [0.262, 1.714, 12.81], [4.058, 7.262, 16.283], [1.944, 2.202, 16.165], [0.478, 3.534, 13.507], [1.685, 7.481, 16.017], [2.507, 10.36, 13.35], [7.874, 0.898, 16.352], [10.794, 7.208, 14.542], [7.705, 6.872, 18.879], [3.193, 0.524, 15.795], [4.13, 5.497, 11.784], [3.73, 3.202, 17.207], [2.44, 3.137, 14.174], [1.298, 5.524, 14.051]]}, "run_times": ["melt and quench of 2 cells with the learned potential PET-MAD, 64 runs (167 atoms): 2,192 to 5,399 s each on 4 vCPUs (AMD EPYC, Intel Xeon).", "r²SCAN relaxation, 127 runs (167 atoms): 117 to 1,279 s each on 16 vCPUs (AMD EPYC, Intel Xeon).", "HSE06 single point, 4 runs (167 atoms): 496 to 995 s each on 16 vCPUs (AMD EPYC, Intel Xeon)."]}